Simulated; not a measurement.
{"formula": "La3AuGa3", "space_group": "C2/m", "property": "plasma frequency and Fermi velocity", "method": {"name": "r²SCAN", "program": "The DFT code and BoltzTraP2 26.3.1", "known_error": "In our tests on 28 metals, its plasma frequencies missed the measured ones by 13% in the median and were mostly too high, most of all in the magnets Fe and FeSn, at 1.7 and 2.6 times the measured."}, "notes": ["BoltzTraP2 interpolated the bands from 3322 irreducible k-points. The sums over the Fermi surface are at 300 K, without spin–orbit coupling. The plasma frequency is Drude's, unscreened. All electrons are taken to have one mean free path λ, which isn't calculated. Correlations that make electrons heavier are left out."], "values": {"plasma_frequency_eV": 1.86, "rms_fermi_velocity_1e5_m_per_s": 2.47, "resistivity_times_mean_free_path_1e-16_ohm_m2": 39.1, "lowest_plasma_frequency_eV": 1.39, "highest_plasma_frequency_eV": 2.11, "resistivity_times_mean_free_path_along_best_axis_1e-16_ohm_m2": 29.7, "resistivity_times_mean_free_path_along_worst_axis_1e-16_ohm_m2": 62.5}, "structure": {"cell": {"a": 11.123, "b": 4.62, "c": 15.253, "beta": 110.81}, "sites": [["La", "4i", 0.0195, 0, 0.2696], ["La", "4i", 0.1799, 0, 0.5754], ["La", "4i", 0.3248, 0, 0.887], ["Au", "4i", 0.3803, 0, 0.1155], ["Ga", "4i", 0.0786, 0, 0.9569], ["Ga", "4i", 0.3144, 0, 0.275], ["Ga", "4i", 0.4719, 0, 0.576]], "relaxed_in": "r²SCAN", "starting_structure": "a calculated one from the Alexandria database"}, "ground_state": {"method": "r²SCAN", "program": "dft", "energy_above_hull_meV_per_atom": 47, "magnetic_order": "none"}, "notes_on_the_results": {"notes": ["The plasma frequency is 2.11 eV at 11° from a, 1.99 along b and 1.39 at 11° from the normal to the ab plane, with a root mean square of 1.86. On their own k-mesh, these sums have 0.56 states per eV and atom at the Fermi level.", "The resistivity times λ is 29.7 × 10⁻¹⁶ Ω m² at 8° from a, 36.9 along b and 62.5 at 8° from the normal to the ab plane, with a harmonic mean of 39.1."]}, "run_times": {"this_property": ["r²SCAN single point with band energies, 11 runs (14 atoms, 144 k-points): from 19 s (bands at 64 k-points) to 2.8 min (bands at 1,108 k-points) on 16 vCPUs, summing to 13 min.", "BoltzTraP2, band interpolation and Boltzmann transport, 4 runs (14 atoms): from 3 s (8 bands, 64 irreducible k-points) to 8 s (10 bands, 1,178 irreducible k-points) on 4 vCPUs (AMD EPYC), summing to 17 s.", "BoltzTraP2, band interpolation and Boltzmann transport (14 atoms, 10 bands, 3,322 irreducible k-points): 26 s on 32 vCPUs (AMD EPYC).", "Together these used 3.6 vCPU-hours."]}}